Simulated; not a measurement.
{"material": "amorphous SiO₂/largely crystalline HfO₂ with an oxide layer of 50% Dy and 50% Pa", "family": "dipole layers between amorphous silica and largely crystalline hafnia", "design": {"dopant": "Dy", "codopant": "Pa", "share": 50}, "added_cations_1e14_per_cm2": {"Dy": 3.63, "Pa": 3.63}, "method": "Learned potentials made this structure. NEP89 quenched the two films, and PET-MAD relaxed them, and then, with every mass set to 25 u, melted the middle of the stack at 5000 K, held it at 3200 K for 4.5 ps, cooled it to 1400 K in 9 ps and then to 100 K, and relaxed it. r²SCAN in our DFT code at 500 eV (PAW, Γ point, dipole correction) then relaxed it for up to 12 steps, towards 0.12 eV/Å. Atoms tagged 0 stayed where the potentials put them, and those tagged 2 moved as one body. The undoped stacks' and crystalline oxides' values were calculated beforehand in our DFT code, with the same PAW files. A threshold shift is the vacuum step of a blank, which is the same stack with a layer of HfO₂, less this stack's. The learned potential is poor for open 4f shells, so it melted Y in place of Dy, and only the DFT relaxation tells the two apart. There Dy is trivalent, with its 4f electrons held in the core, so their levels are left out of the gap.", "check_against_measurements": "This method missed its check: for six elements, differences between mean shifts were 0.32 V off, where 0.25 was allowed and predicting no change gives 0.44. That supports a large change's direction, and not its size. The other quantities are unchecked. Measured with Dy alone, in other stacks: about −0.25 V from a 1 nm cap, of which an unknown share reached the interface (Van Elshocht et al., Journal of Vacuum Science and Technology B 27, 209, 2009). No measured shift was compared for Pa.", "limits": "There is no silicon channel, gate metal or fixed charge, and the layer was put at the interface by hand. The potentials have no explicit long-range electrostatics. PET-MAD's energies favour large dipoles more than r²SCAN's do, so it probably exaggerates differences between layers. The slab's free faces can set its gap. The melt's height is fixed by an assumed volume for each oxide, which the added thickness mostly repeats.", "note": "This is one small glass. Its step scatters from glass to glass by 0.6 to 1.2 V, depending on the layer, so only the mean of many is a prediction. A state's shares are as our DFT code divides it among the atoms, and another division would give other shares.", "caution": "Some of these results are doubtful; see the notes after them.", "zero_of_the_shifts": "The blank only adds HfO₂ to HfO₂, which should shift nothing, yet its vacuum step lies 0.26 ± 0.05 V from that of the stack with no layer, for an unknown cause. So the zero of these shifts is unsure by about that much, and those from the blank were mostly more negative than the measured ones. This layer's mean shift is negative from the blank and positive from the stack with no layer, so the calculation doesn't show which way it moves a threshold.", "threshold_shift_of_all_cells_V": {"mean": -0.192, "standard_error": 0.068, "cells": 128, "mean_from_the_stack_with_no_layer": 0.073}, "r2SCAN": {"vacuum_step_hafnia_less_silica_eV": -2.127, "slab_gap_eV": 2.379, "highest_filled_state_shares": {"Si": 0.04, "O": 0.95, "Hf": 0.0, "Dy": 0.01, "Pa": 0.0}, "lowest_empty_state_shares": {"Si": 0.0, "O": 0.1, "Hf": 0.01, "Dy": 0.0, "Pa": 0.88}, "threshold_shift_V": -0.015, "largest_force_left_eV_per_angstrom": 0.067, "dopants": {"Dy": {"effective_coordination_number": 5.37, "oxygen_bond_angstrom": 2.256, "share_of_its_oxygens_on_Si": 0.65, "share_of_its_oxygens_on_Hf": 0.39}, "Pa": {"effective_coordination_number": 4.68, "oxygen_bond_angstrom": 2.144, "share_of_its_oxygens_on_Si": 0.37, "share_of_its_oxygens_on_Hf": 0.58}}, "Si_O_Si_bridges": 37, "oxygens_on_one_Si": 22, "O_O_bonds": 0}, "structure_from_the_learned_potentials": {"cell_angstrom": [10.5, 10.5, 30.0], "elements": "Si Si O O O Si O Si Si O O Si O O Si O O O O O O Si O O Si Si Si Si O O O Si O O O O Si O Si O O O O O Si O O O Si O O Si O Si O O Si O O O Si O Si O O O O O Si O Si O Hf O Hf O O O O O O O O O Hf Hf Hf Hf O O O O O O O Hf Hf Hf O O O O O Hf Hf O O O O Hf O Hf O O O Hf O Hf Hf O Hf O O Hf O O O O Hf Hf Hf O Hf O O O O O Hf O Hf O O O O O Dy Pa Dy O O O O O O Dy Dy O O Pa O Pa O O O O O Pa", "tags": "110100111011100001001011010000100110001000000011011111000101111100111011111111111121212121222112112221222221222212122122121212212121112121111222111111111111111111111111", "positions_angstrom": [[10.063, 2.99, 12.706], [5.687, 7.49, 9.766], [6.332, 1.3, 5.41], [3.691, 3.359, 11.765], [5.314, 8.679, 8.617], [4.929, 1.329, 6.263], [2.697, 9.21, 11.807], [7.733, 3.014, 10.497], [0.79, 1.76, 10.288], [9.841, 3.925, 7.137], [6.293, 3.419, 11.152], [7.14, 6.983, 16.859], [4.972, 5.31, 12.772], [1.359, 10.039, 5.656], [8.41, 9.022, 7.604], [3.289, 8.158, 5.837], [5.456, 6.79, 6.633], [0.779, 2.662, 11.659], [3.045, 9.826, 7.849], [9.927, 9.384, 7.175], [4.441, 6.501, 10.194], [8.284, 3.799, 7.598], [1.358, 10.435, 14.172], [5.562, 7.142, 16.694], [10.483, 0.13, 6.302], [8.624, 4.598, 16.562], [7.74, 1.018, 6.184], [6.879, 6.454, 7.327], [4.402, 2.863, 6.344], [0.426, 1.409, 7.172], [6.588, 9.736, 14.35], [3.821, 6.833, 6.616], [3.861, 0.31, 5.573], [7.72, 1.446, 9.98], [7.773, 0.309, 16.51], [8.003, 7.577, 6.999], [0.567, 2.962, 7.563], [3.082, 6.84, 8.094], [10.414, 0.508, 14.518], [7.867, 2.301, 7.171], [8.279, 9.181, 9.196], [9.19, 0.723, 5.43], [6.716, 6.516, 8.947], [3.444, 5.372, 5.989], [4.472, 10.071, 8.623], [1.948, 3.514, 6.989], [5.421, 2.993, 13.733], [4.475, 10.46, 10.211], [2.856, 9.693, 6.219], [0.268, 4.196, 13.538], [10.162, 0.597, 10.104], [3.365, 5.77, 9.245], [6.168, 8.113, 11.133], [7.852, 9.661, 15.306], [8.104, 3.951, 9.19], [0.556, 2.949, 9.181], [3.469, 4.04, 6.939], [9.598, 0.013, 20.762], [7.447, 10.14, 6.966], [3.545, 4.049, 19.487], [5.199, 3.764, 12.314], [2.089, 5.334, 10.098], [4.514, 2.891, 17.3], [9.403, 3.382, 15.854], [3.98, 4.497, 8.444], [5.157, 0.792, 7.797], [2.219, 1.032, 10.457], [8.216, 10.108, 11.681], [3.248, 0.102, 11.319], [7.414, 4.981, 6.903], [8.616, 0.038, 10.214], [8.784, 3.268, 11.736], [7.553, 6.719, 20.343], [0.371, 8.277, 18.819], [7.704, 0.133, 20.651], [2.046, 5.481, 20.904], [5.414, 0.328, 20.102], [3.706, 7.386, 14.999], [2.37, 8.139, 20.972], [2.864, 0.21, 20.305], [7.754, 6.874, 18.332], [2.769, 4.848, 14.417], [2.312, 9.534, 24.582], [5.773, 8.048, 20.921], [2.31, 2.85, 23.056], [2.114, 0.629, 16.672], [5.809, 8.098, 23.062], [0.641, 7.037, 20.433], [4.06, 6.695, 22.576], [5.776, 2.813, 21.03], [9.311, 9.53, 24.587], [7.559, 9.217, 22.769], [2.309, 1.473, 24.529], [9.25, 7.723, 20.961], [3.835, 10.448, 15.649], [4.062, 0.184, 24.154], [4.07, 9.064, 20.134], [7.126, 3.688, 19.72], [2.31, 6.724, 24.531], [0.56, 9.217, 22.766], [0.563, 6.696, 22.575], [5.571, 2.707, 18.552], [0.56, 3.967, 22.763], [5.81, 2.85, 23.056], [7.561, 0.183, 24.155], [2.308, 4.282, 24.583], [7.558, 6.697, 22.576], [2.217, 2.554, 20.95], [4.059, 1.446, 22.572], [7.56, 5.433, 24.155], [0.562, 1.445, 22.571], [9.31, 2.849, 23.056], [4.442, 9.398, 18.131], [5.811, 4.278, 24.585], [3.771, 7.169, 19.056], [4.06, 5.434, 24.157], [7.561, 1.445, 22.572], [3.572, 7.755, 16.972], [0.561, 5.433, 24.154], [9.311, 6.72, 24.529], [0.876, 0.895, 20.397], [4.06, 3.968, 22.768], [2.003, 9.06, 16.766], [9.31, 8.099, 23.06], [0.91, 0.691, 18.41], [4.063, 9.22, 22.765], [9.31, 1.469, 24.525], [5.358, 1.964, 16.221], [2.311, 8.1, 23.059], [4.076, 2.006, 20.185], [0.561, 0.184, 24.152], [4.164, 0.664, 12.608], [3.988, 5.795, 20.45], [1.106, 3.456, 17.572], [5.81, 9.528, 24.59], [5.941, 5.362, 20.054], [9.311, 4.28, 24.583], [3.436, 1.781, 17.976], [4.169, 1.509, 14.495], [10.419, 2.647, 19.887], [1.393, 4.044, 19.573], [5.811, 1.468, 24.523], [7.561, 3.968, 22.766], [5.807, 6.719, 24.531], [7.819, 1.664, 19.389], [8.117, 3.867, 17.92], [9.642, 2.022, 17.761], [6.086, 0.319, 17.84], [4.913, 5.514, 14.952], [0.477, 7.55, 15.009], [4.161, 4.303, 16.679], [7.358, 5.528, 16.012], [7.98, 8.194, 16.111], [9.301, 9.819, 14.618], [1.618, 6.657, 12.591], [6.209, 9.864, 12.201], [2.189, 8.455, 13.771], [0.154, 1.01, 16.058], [9.8, 1.674, 13.59], [0.169, 7.742, 16.912], [7.33, 9.6, 18.966], [2.317, 4.918, 12.185], [0.255, 5.615, 19.161], [8.413, 4.96, 20.483], [2.547, 2.272, 15.347], [9.845, 5.675, 16.591], [2.025, 6.336, 16.925], [1.255, 4.447, 15.757]]}, "structure_after_r2SCAN": {"cell_angstrom": [10.5, 10.5, 30.0], "elements": "Si Si O O O Si O Si Si O O Si O O Si O O O O O O Si O O Si Si Si Si O O O Si O O O O Si O Si O O O O O Si O O O Si O O Si O Si O O Si O O O Si O Si O O O O O Si O Si O Hf O Hf O O O O O O O O O Hf Hf Hf Hf O O O O O O O Hf Hf Hf O O O O O Hf Hf O O O O Hf O Hf O O O Hf O Hf Hf O Hf O O Hf O O O O Hf Hf Hf O Hf O O O O O Hf O Hf O O O O O Dy Pa Dy O O O O O O Dy Dy O O Pa O Pa O O O O O Pa", "tags": "110100111011100001001011010000100110001000000011011111000101111100111011111111111121212121222112112221222221222212122122121212212121112121111222111111111111111111111111", "positions_angstrom": [[9.765, 2.861, 12.662], [5.687, 7.49, 9.759], [6.332, 1.3, 5.41], [3.424, 3.234, 11.598], [5.314, 8.679, 8.617], [4.929, 1.329, 6.263], [2.522, 9.08, 11.621], [7.547, 3.006, 10.432], [0.663, 1.718, 10.245], [9.841, 3.925, 7.137], [6.073, 3.372, 11.061], [6.666, 6.841, 16.696], [4.586, 5.215, 12.613], [1.359, 10.039, 5.656], [8.41, 9.022, 7.604], [3.289, 8.158, 5.837], [5.456, 6.79, 6.633], [0.535, 2.56, 11.653], [3.045, 9.826, 7.849], [9.927, 9.384, 7.175], [4.453, 6.505, 10.174], [8.284, 3.799, 7.598], [0.919, 10.252, 13.884], [5.085, 6.964, 16.564], [10.483, 0.13, 6.302], [8.196, 4.458, 16.391], [7.74, 1.018, 6.184], [6.879, 6.454, 7.327], [4.402, 2.863, 6.344], [0.426, 1.409, 7.172], [6.19, 9.785, 14.252], [3.821, 6.833, 6.616], [3.861, 0.31, 5.573], [7.557, 1.428, 9.946], [7.353, 0.194, 16.466], [8.003, 7.577, 6.999], [0.567, 2.962, 7.563], [3.082, 6.84, 8.094], [10.014, 0.332, 14.333], [7.867, 2.301, 7.171], [8.279, 9.181, 9.196], [9.19, 0.723, 5.43], [6.716, 6.516, 8.947], [3.444, 5.372, 5.989], [4.472, 10.071, 8.623], [1.948, 3.514, 6.989], [5.08, 2.937, 13.631], [4.386, 10.448, 10.21], [2.856, 9.693, 6.219], [-0.027, 4.016, 13.555], [10.017, 0.607, 10.031], [3.382, 5.778, 9.238], [6.141, 8.128, 11.132], [7.422, 9.587, 15.23], [8.104, 3.951, 9.19], [0.556, 2.949, 9.181], [3.469, 4.04, 6.939], [9.038, -0.109, 20.581], [7.447, 10.14, 6.966], [2.976, 3.923, 19.29], [4.902, 3.674, 12.175], [2.079, 5.342, 10.043], [4.017, 2.813, 17.165], [8.858, 3.176, 15.698], [3.98, 4.497, 8.444], [5.157, 0.792, 7.797], [2.073, 0.974, 10.398], [8.092, 10.136, 11.666], [3.067, 0.003, 11.231], [7.414, 4.981, 6.903], [8.495, 0.037, 10.192], [8.544, 3.282, 11.703], [6.988, 6.605, 20.153], [-0.14, 8.099, 18.545], [7.152, -0.024, 20.486], [1.49, 5.387, 20.692], [4.85, 0.232, 19.917], [3.298, 7.28, 14.823], [1.792, 8.045, 20.767], [2.312, 0.106, 20.128], [7.288, 6.738, 18.158], [2.404, 4.743, 14.248], [1.735, 9.421, 24.382], [5.208, 7.946, 20.738], [1.733, 2.737, 22.856], [1.673, 0.504, 16.549], [5.232, 7.986, 22.862], [0.062, 6.926, 20.198], [3.483, 6.583, 22.376], [5.221, 2.717, 20.848], [8.734, 9.417, 24.387], [6.982, 9.105, 22.569], [1.732, 1.361, 24.329], [8.679, 7.631, 20.76], [3.439, 10.391, 15.566], [3.485, 0.072, 23.954], [3.502, 8.954, 19.949], [6.623, 3.574, 19.546], [1.733, 6.612, 24.332], [-0.017, 9.104, 22.566], [-0.014, 6.584, 22.375], [5.065, 2.647, 18.404], [-0.017, 3.855, 22.564], [5.233, 2.738, 22.857], [6.984, 0.07, 23.955], [1.731, 4.17, 24.383], [6.981, 6.585, 22.376], [1.638, 2.444, 20.762], [3.482, 1.334, 22.373], [6.984, 5.321, 23.955], [-0.014, 1.333, 22.371], [8.733, 2.737, 22.856], [3.951, 9.281, 17.96], [5.234, 4.166, 24.386], [3.224, 7.05, 18.871], [3.483, 5.321, 23.957], [6.984, 1.333, 22.372], [3.099, 7.639, 16.788], [-0.016, 5.32, 23.954], [8.734, 6.608, 24.329], [0.315, 0.777, 20.206], [3.484, 3.855, 22.568], [1.533, 8.943, 16.562], [8.733, 7.987, 22.86], [0.398, 0.572, 18.236], [3.486, 9.107, 22.565], [8.733, 1.357, 24.325], [4.932, 1.922, 16.107], [1.734, 7.988, 22.859], [3.517, 1.908, 20.026], [-0.016, 0.072, 23.952], [3.879, 0.571, 12.559], [3.433, 5.661, 20.248], [0.638, 3.28, 17.416], [5.233, 9.415, 24.391], [5.398, 5.245, 19.824], [8.734, 4.168, 24.384], [2.994, 1.639, 17.83], [3.8, 1.429, 14.394], [9.822, 2.504, 19.702], [0.793, 3.919, 19.395], [5.234, 1.355, 24.324], [6.984, 3.855, 22.566], [5.23, 6.606, 24.332], [7.217, 1.489, 19.172], [7.658, 3.788, 17.78], [9.087, 1.838, 17.521], [5.553, 0.254, 17.73], [4.495, 5.39, 14.782], [0.06, 7.434, 14.746], [3.58, 4.186, 16.509], [6.929, 5.412, 15.834], [7.478, 8.077, 15.953], [8.888, 9.668, 14.568], [1.29, 6.486, 12.383], [6.043, 9.937, 12.081], [1.814, 8.281, 13.509], [-0.23, 0.874, 15.854], [9.39, 1.514, 13.437], [-0.322, 7.626, 16.607], [6.74, 9.453, 18.814], [1.973, 4.733, 12.037], [-0.356, 5.455, 19.006], [7.858, 4.864, 20.349], [2.115, 2.158, 15.197], [9.461, 5.493, 16.355], [1.546, 6.22, 16.711], [0.956, 4.282, 15.634]]}, "notes_on_the_results": {"known_limit": "Where our DFT code holds a lanthanide's 4f shell in the core, it uses pslibrary's PAW files with an added f projector. That projector was set by agreement with VASP, so a repeat in VASP isn't wholly independent. "}, "run_times": ["melt and quench of 2 cells with the learned potential PET-MAD, 64 runs (168 atoms): 2,068 to 5,717 s each on 4 vCPUs (AMD EPYC, Intel Xeon).", "r²SCAN relaxation in our DFT code, 128 runs (168 atoms): 324 to 1,745 s each on 16 vCPUs (AMD EPYC, Intel Xeon).", "HSE06 single point in our DFT code, 4 runs (168 atoms): 558 to 1,203 s each on 16 vCPUs (AMD EPYC, Intel Xeon)."]}